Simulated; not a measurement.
{"formula": "Mg4Ta2O9", "space_group": "P-3c1", "property": "barrier to an ion's migration", "of": {"ion": "O", "charge": -2, "mechanism": "vacancy", "path": "the easiest"}, "method": {"name": "r²SCAN in a supercell, on paths from nudged elastic bands in the learned potential PET-MAD", "program": "The DFT code, with UPET 0.3.1 and ASE 3.30 for the paths", "known_error": "For doubly charged ions in crystals without moments we have compared only four barriers with measurements, which plain r²SCAN missed by 0.1 to 0.3 eV, three of them too low."}, "notes": ["The barrier is the least energy, above the lowest form of one isolated vacancy, at which the hops that were found join into an endless path. The energy to make the vacancy, its binding to other defects, and zero-point motion are left out.", "The supercell has 90 atoms and repeats every 8.9 Å, with the crystal's lattice held. The vacancy is made by removing O²⁻, against a uniform background charge, so no polaron goes with it.", "The potential's own figures come from structures that the learned potential PET-MAD relaxed and DFT didn't. The potential was trained on r²SCAN, and has no notion of charge.", "The limiting hop is that of DFT's path, and needn't be the one that sets the potential's own barrier.", "An element's sites are numbered in the order in which the structure lists them.", "The search follows a limited number of forms and hops, and can miss a lower path.", "Fixed settings of the search for hops, unless a run says otherwise: BFGS relaxes the defect's forms to 0.015 eV/Å or for 150 steps, whichever comes first. Each hop is first relaxed halfway along, in up to 5 of the roomiest ways past the atoms in between. Only hops that may bear on a barrier, and a few more, get a band, by one of those ways. Another way gets one only if its middle lies below that band's top, so a lower way can be missed. A band starts with 5 to 9 images between its ends, and has springs of 1 eV/Å² and the improved tangent. FIRE moves it to 0.3 eV/Å or for 25 steps, and then, with its top image climbing and looser limits for the others, to 0.04 eV/Å or for 80 steps. A band that passes a resting place is split there. A top image that hasn't settled is then moved on its own, by BFGS. A hop is given up if its ends relax to other places, if over 0.12 eV/Å is left on its top image, or if an atom jumps over 2.2 Å between images. In a larger cell BFGS relaxes each form and saddle to 0.01 eV/Å or for 110 steps, with a saddle kept from moving along its unstable mode, or along its band if none is found. It counts as lost there if its fastest atom's distance to one of its 4 nearest neighbours changes by over 0.3 Å. Any band still running 120 minutes into the search is stopped, and so is any relaxation at 180 minutes.", "Fixed settings of the denser bands in PET-MAD: up to 12 hops that still have no saddle, and may decide the easiest path or the barrier that was asked for, get such bands from two starts, and keep the lower. Those have 7 to 35 images between their ends, whatever number the run has set, and springs of 5 eV/Å². FIRE moves them whole for up to 250 steps, and only then do their top images climb, by BFGS. They are given up 220 minutes into the search, and in this potential the search's other two limits on time are 180 minutes longer than usual.", "Fixed settings of DFT's correction of a hop: it takes up to 10 quasi-Newton steps, which start from the potential's force constants and move no atom over 0.2 Å. They end once the next is predicted to change the energy by under 0.02 eV, or 0.06 after the last that is allowed, and that change is added. A saddle whose first forces reach 0.15 eV/Å (rms) is also tested by a step off it, if any step is left.", "The values leave out spin–orbit coupling.", "The remaining notes are on the crystal's structure and ground state.", "In a wide-gap oxide of Ti, V, Nb, Ta, Mo or W, the gap in r²SCAN is typically 0 to 15% below the measured edge of absorption, by our tests."], "caution": "Some of these results are doubtful; see the notes after them.", "values": {"barrier_eV": 1.28, "path_crosses_the_crystal": "along c", "hops_calculated_in_DFT": [{"between": "O1 and O2", "length_Å": 2.89, "direction": "along ⟨201⟩", "saddle_above_the_lowest_form_eV": 1.23}, {"between": "O2 and O2", "length_Å": 2.93, "direction": "along ⟨201⟩", "saddle_above_the_lowest_form_eV": 1.28}], "energy_above_the_lowest_form_eV": {"O1": 0.0, "O2": 0.34}, "neighbours_of_the_moving_ion": {"at_the_limiting_saddle": "1 Mg at 2.05 Å and 2 Ta at 2.14 to 2.25 Å", "nearest_other_atom_there": "Mg at 2.49 Å", "nearest_Mg_there_had_they_not_moved": "1.95 Å", "nearest_Mg_when_it_is_on_its_lattice_site": "3 at 2.07 to 2.19 Å"}, "by_the_learned_potential_alone": {"barrier_without_size_correction_eV": 1.87, "energies_along_the_limiting_hop_without_size_correction_eV": [0.43, 0.83, 1.42, 1.79, 1.54, 0.91, 0.43], "limiting_hop_bows_by_Å": 0.4}}, "structure": {"cell": {"a": 5.156, "c": 14.03}, "sites": [["Mg", "4d", "1/3", "2/3", 0.0162], ["Mg", "4d", "1/3", "2/3", 0.3094], ["Ta", "4c", 0, 0, 0.1426], ["O", "6f", 0.2885, 0, 0.25], ["O", "12g", 0.0287, 0.3467, 0.9153]], "relaxed_in": "r²SCAN", "starting_structure": "a measured one from the Crystallography Open Database"}, "ground_state": {"method": "r²SCAN", "program": "dft", "energy_above_hull_meV_per_atom": 0, "magnetic_order": "none"}, "notes_on_the_results": {"notes": ["As the potential relaxes it in this supercell, without DFT, the vacancy is lowest at O1. It is 0.43 eV higher at O2.", "The barrier isn't corrected for the strain between the defect and its periodic copies, which is often worth 0.1 eV. The potential's correction, from a cell of 270 atoms (15.5 Å), wasn't applied, since the potential misses r²SCAN's energy for a form or saddle here by over 0.2 eV.", "On the potential's vacancy and saddle, r²SCAN found forces of 0.91 eV/Å (rms). Relaxing them in r²SCAN moved atoms by up to 0.33 Å. That took 6 steps for the vacancy and 4 steps for the saddle.", "Of 14 candidate hops, the potential has a finished band for 9. The search dropped 1 of the 14 beforehand, for lying over about 8 eV halfway or for sliding to another resting place. With no correction for the cell's size, it has the limiting hop's top at 1.79 eV. The lowest hops that this calculation left to the potential are one from O1 to O1, of 2.58 Å along ⟨1 −1 0⟩, with its top at 1.41 eV; one from O1 to O2, of 2.77 Å, at 2.30 eV; one from O2 to O2, of 2.98 Å in the ab plane, at 2.42 eV. Those with no finished band include one from O2 to O2, of 4.18 Å, whose roughly relaxed middle lies at 4.23 eV.", "No barrier is given for all three directions, since DFT didn't settle the saddle in 10 steps from the learned potential's structure.", "In the supercell the potential has 1.87 eV for the saddle that limits its own easiest path, and on the same structures, with no atom moved, a second potential, PET-OMat, has 1.53 eV."]}, "run_times": {"this_property": ["The learned potential PET-MAD, relaxations and nudged elastic bands for a vacancy's hops, then single points of the smaller cell in PET-OMat (89 atoms, at least 9 paths, minima and saddles relaxed again with 269 atoms): 22 min on 16 vCPUs (AMD EPYC).", "The learned potential PET-MAD, finite-difference Hessian to precondition DFT's steps, 4 runs (89 atoms): 83 s to 2.0 min each on 4 vCPUs, summing to 7.0 min.", "r²SCAN single point, 24 runs (89 atoms, 1 k-point, charged cell): 19 to 26 s each on 4 vCPUs (AMD EPYC), summing to 8.7 min.", "Together these used 6.9 vCPU-hours."]}}